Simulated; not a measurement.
{"formula": "Sn4As3", "space_group": "R-3m", "property": "phonon spectrum", "method": {"name": "harmonic phonons by finite displacements in r²SCAN+rVV10", "program": "The DFT code for the forces and phonopy 4.13 for the interpolation, with our own scripts for the force constants and sums", "known_error": "In our tests on crystals that r²SCAN makes metals without moments, the entropy at 298 K was typically 2% from the measured one and at worst 13% too low (13 crystals), the highest optical frequency at Γ, without any longitudinal shift, typically 4% and at worst 14% (14), and the zone's boundary wasn't tested."}, "notes": ["The force constants are from frozen waves at 8 distinct wavevectors, on a superlattice that is at least 16 Å across. The softest waves were calculated again with more k-points.", "The electrons are smeared by 0.15 eV, which weakens any anomaly that comes from the Fermi surface.", "The sums over the modes are given whether or not the crystal survives to each temperature, and leave out anharmonicity, thermal expansion and the electrons' part.", "The k-points can move a metal's low modes far: in our tests a denser mesh raised one by half in one metal, and made a large imaginary one real in another.", "An instability that the Fermi surface causes between the calculated wavevectors could be missed, as could a weak one to a uniform strain.", "The Debye temperature is that of a Debye spectrum with the same mean frequency, and can lie far from the usual one, which rests on the sound waves.", "The dispersion's lines are in the reciprocal axes of the conventional cell, and run from Γ up to the wave that doubles the primitive cell. A point with * is interpolated, which is least sure for the lowest branches, and can make a real mode imaginary.", "Wavevectors q are in the reciprocal axes of the conventional cell.", "The values leave out spin–orbit coupling."], "values": {"has_imaginary_modes": false, "highest_frequency_cm-1": 170, "optical_frequencies_at_gamma_cm-1": [47, 47, 56, 56, 76, 85, 86, 86, 115, 115, 117, 136, 145, 145, 158, 158, 160, 170], "frequencies_at_zone_boundary_cm-1": {"q = (0, 0, 3/2)": [24, 24, 38, 38, 42, 50, 64, 64, 84, 84, 104, 118, 118, 132, 137, 149, 149, 154, 154, 162, 170], "q = (1/2, 0, 1/2)": [47, 49, 68, 71, 71, 78, 82, 88, 90, 92, 100, 133, 133, 138, 155, 155, 158, 158, 160, 166, 166], "q = (0, 1/2, 1)": [50, 58, 60, 68, 69, 78, 83, 88, 89, 93, 105, 132, 132, 134, 154, 155, 156, 158, 158, 165, 165]}, "dispersion_cm-1": {"(ζ, 0, 0)": {"ζ = 0": [0, 0, 0, 47, 47, 56, 56, 76, 85, 86, 86, 115, 115, 117, 136, 145, 145, 158, 158, 160, 170], "ζ = 3/8*": [47, 48, 64, 69, 70, 71, 75, 88, 91, 97, 106, 127, 134, 135, 144, 154, 154, 155, 159, 161, 168], "ζ = 3/4": [42, 43, 55, 58, 67, 67, 69, 86, 91, 95, 102, 120, 125, 125, 135, 148, 150, 154, 159, 160, 165], "ζ = 9/8*": [32, 34, 42, 44, 52, 63, 67, 75, 83, 84, 102, 118, 122, 126, 130, 148, 150, 155, 158, 161, 166], "ζ = 3/2": [50, 58, 60, 68, 69, 78, 83, 88, 89, 93, 105, 132, 132, 134, 154, 155, 156, 158, 158, 165, 165]}, "(ζ, ζ, 0)": {"ζ = 0": [0, 0, 0, 47, 47, 56, 56, 76, 85, 86, 86, 115, 115, 117, 136, 145, 145, 158, 158, 160, 170], "ζ = 1/6*": [45, 56, 56, 66, 66, 70, 75, 77, 92, 100, 106, 117, 126, 132, 133, 149, 154, 155, 156, 160, 164], "ζ = 1/4": [58, 62, 65, 70, 72, 78, 81, 89, 94, 102, 102, 120, 132, 135, 148, 150, 152, 154, 155, 162, 165], "ζ = 1/3*": [62, 64, 67, 71, 73, 79, 81, 96, 96, 105, 106, 116, 135, 141, 142, 152, 154, 155, 155, 162, 162], "ζ = 1/2": [50, 58, 60, 68, 69, 78, 83, 88, 89, 93, 105, 132, 132, 134, 154, 155, 156, 158, 158, 165, 165]}, "(0, 0, ζ)": {"ζ = 0": [0, 0, 0, 47, 47, 56, 56, 76, 85, 86, 86, 115, 115, 117, 136, 145, 145, 158, 158, 160, 170], "ζ = 3/8*": [8, 8, 12, 46, 46, 58, 58, 73, 85, 85, 88, 115, 115, 119, 136, 145, 145, 157, 157, 161, 170], "ζ = 3/4*": [16, 16, 24, 43, 43, 61, 61, 66, 85, 85, 95, 116, 116, 125, 136, 146, 146, 156, 156, 162, 170], "ζ = 9/8*": [21, 21, 35, 40, 40, 57, 63, 63, 84, 84, 101, 118, 118, 130, 136, 148, 148, 155, 155, 162, 170], "ζ = 3/2": [24, 24, 38, 38, 42, 50, 64, 64, 84, 84, 104, 118, 118, 132, 137, 149, 149, 154, 154, 162, 170]}}, "density_of_states": {"bin_width_cm-1": 10, "percent_of_modes": [0, 0, 1, 1, 3, 7, 11, 9, 8, 6, 5, 2, 6, 8, 4, 19, 9, 0]}, "mean_frequency_cm-1": 109, "mean_frequency_by_element_cm-1": {"Sn": 92, "As": 130}, "debye_temperature_of_the_mean_frequency_K": 208, "widest_gap_cm-1": 0, "zero_point_energy_meV_per_atom": 20.2, "vibrational_free_energy_meV_per_atom": {"50 K": 19, "100 K": 12, "200 K": -15, "298 K": -55, "600 K": -221, "1000 K": -500}, "vibrational_entropy_J_per_K_mol_atoms": {"50 K": 7.0, "100 K": 18.4, "200 K": 33.8, "298 K": 43.4, "600 K": 60.6, "1000 K": 73.3}, "isochoric_heat_capacity_J_per_K_mol_atoms": {"50 K": 12.3, "100 K": 20.1, "200 K": 23.6, "298 K": 24.3, "600 K": 24.8, "1000 K": 24.9}, "isochoric_specific_heat_at_298_K_J_per_g_K": 0.243, "mean_on_site_force_constant_N_per_m": {"Sn": 68, "As": 81}, "rms_displacement_along_one_axis_at_298_K_Å": {"Sn": 0.108, "As": 0.098}, "rms_displacement_along_one_axis_at_0_K_Å": {"Sn": 0.042, "As": 0.044}, "rms_displacement_by_axis_at_298_K_Å": {"Sn": {"c": 0.107, "perpendicular to c": 0.109}, "As": {"c": 0.099, "perpendicular to c": 0.097}}}, "measured": ["Measured on Sn4As3 (R3m): highest zone-centre phonon 178 cm⁻¹ (single crystal, polarized Raman)."], "structure": {"cell": {"a": 4.092, "c": 36.103}, "sites": [["Sn", "6c", 0, 0, 0.1357], ["Sn", "6c", 0, 0, 0.289], ["As", "3a", 0, 0, 0], ["As", "6c", 0, 0, 0.4297]], "relaxed_in": "r²SCAN+rVV10", "starting_structure": "a calculated one from the Materials Project"}, "ground_state": {"method": "r²SCAN+rVV10", "program": "dft", "energy_above_hull_meV_per_atom": 0, "magnetic_order": "none"}, "notes_on_the_results": {"notes": ["The zone's boundary is listed only where a wave doubles the cell. The softest mode there has 82% of its kinetic energy on Sn and 18% on As, and moves the atoms mostly perpendicular to c. Sn moves furthest.", "The spectrum has no gap wider than 6 cm⁻¹."]}, "run_times": {"this_property": ["r²SCAN+rVV10 single point (7 atoms, 800 k-points): 21 s on 4 vCPUs (AMD EPYC).", "r²SCAN+rVV10 single point, 59 runs: from 11 s (7 atoms, 1,568 k-points) to 3.7 min (28 atoms, 200 k-points) on 16 vCPUs, summing to 62 min.", "phonopy, phonon spectrum and thermal properties from given force constants (7 atoms): 2 s on 4 vCPUs (AMD EPYC).", "phonopy, phonon density of states from given force constants (7 atoms): 2 s on 4 vCPUs (AMD EPYC).", "phonopy, phonon dispersion from given force constants (7 atoms): 2 s on 4 vCPUs (AMD EPYC).", "Together these used 17 vCPU-hours."]}}